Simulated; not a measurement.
{"material": "amorphous Sb₃₅As₂₀Sn₁₅Se₃₀", "nominal_atomic_percent": {"As": 20.0, "Sb": 35.0, "Se": 30.0, "Sn": 15.0}, "how_its_cells_were_made": "A learned potential (a NEP) cooled 6 melts of about 100 atoms (starting temperature 1200 K) at 0.7 to 2.1 K/ps, under 0.3 GPa, and another, PET-MAD, annealed them. VASP, in r²SCAN+rVV10 without spin, then relaxed each glass's atoms and volume at 0 K. The melts were cooled under a load, which was chosen to bring six trial glasses near their measured densities. So fast a quench leaves more disorder than a real glass has, and the composition may really crystallise or unmix.", "remarks": ["Some of these results are doubtful; see the notes after them."], "cell": "Number 1 of 5. One cell's values scatter about the glass's.", "atoms_in_the_cell": {"As": 20, "Sb": 34, "Se": 30, "Sn": 15}, "structure": {"method": "A learned potential's quench, last relaxed in r²SCAN+rVV10 by our DFT code.", "cubic_cell_side_angstrom": 14.305, "positions_angstrom": {"As": [[9.1, 10.9, 10.96], [2.04, 7.45, 6.2], [8.34, 12.75, 3.81], [0.94, 9.62, 6.54], [12.23, 7.58, 4.93], [2.57, 1.74, 5.08], [9.18, 3.73, 13.33], [8.65, 13.33, 13.23], [7.58, 1.96, 11.48], [7.31, 11.35, 12.58], [3.58, 13.58, 2.0], [6.36, 11.41, 8.54], [11.9, 11.24, 13.07], [5.45, 12.62, 0.73], [8.5, 10.1, 0.91], [3.9, 7.68, 4.53], [5.6, 6.55, 7.7], [2.55, 2.86, 1.46], [7.93, 8.88, 5.68], [2.74, 4.07, 5.8]], "Sb": [[6.62, 11.09, 2.61], [0.14, 6.2, 4.54], [12.93, 6.06, 13.06], [0.43, 2.73, 3.16], [6.68, 4.27, 10.49], [9.21, 11.25, 5.78], [8.99, 5.73, 11.52], [5.85, 2.18, 13.5], [12.21, 2.45, 1.48], [11.81, 3.21, 12.94], [3.38, 3.72, 8.33], [11.48, 1.32, 9.35], [8.34, 4.06, 5.04], [5.09, 5.34, 5.28], [3.38, 5.2, 2.49], [3.09, 6.61, 8.62], [6.98, 0.09, 5.49], [7.25, 0.24, 0.84], [13.84, 0.24, 10.78], [13.55, 10.36, 10.05], [10.34, 9.17, 12.53], [7.58, 9.23, 9.61], [5.71, 5.5, 0.76], [8.13, 13.4, 8.02], [11.29, 0.42, 12.08], [2.03, 7.04, 0.71], [6.18, 1.04, 9.27], [2.08, 0.35, 14.16], [5.76, 12.65, 10.84], [10.31, 12.14, 0.84], [9.24, 5.22, 1.26], [9.74, 8.57, 7.72], [4.35, 1.62, 3.1], [5.36, 8.93, 6.52]], "Se": [[0.95, 2.89, 8.87], [4.85, 12.41, 5.6], [12.75, 3.63, 6.11], [2.3, 13.38, 8.59], [0.24, 2.14, 12.54], [1.52, 12.43, 12.87], [0.98, 12.6, 4.84], [11.67, 8.47, 10.41], [7.18, 3.26, 8.14], [9.71, 6.02, 7.88], [11.89, 13.85, 4.82], [3.96, 5.69, 13.16], [12.56, 12.35, 8.47], [13.64, 9.73, 13.74], [11.54, 4.79, 2.36], [11.49, 3.82, 10.03], [0.85, 8.22, 2.93], [13.66, 13.59, 0.9], [5.9, 7.85, 2.03], [4.36, 9.48, 13.62], [4.04, 0.73, 12.39], [13.9, 8.56, 8.2], [9.35, 1.7, 5.62], [9.65, 8.91, 2.65], [7.43, 7.24, 13.0], [0.27, 5.15, 0.55], [2.28, 9.67, 10.25], [0.35, 6.06, 11.22], [8.05, 3.27, 2.56], [12.42, 10.71, 2.64]], "Sn": [[13.98, 14.28, 3.37], [3.55, 11.17, 11.9], [13.46, 4.98, 8.44], [5.06, 7.73, 11.68], [10.92, 5.36, 5.56], [10.0, 0.74, 3.07], [3.13, 10.8, 7.96], [0.53, 11.16, 1.36], [7.93, 7.1, 3.55], [3.15, 11.44, 3.69], [0.01, 14.09, 7.3], [4.05, 0.34, 6.98], [12.43, 8.05, 2.07], [1.96, 3.82, 11.36], [12.33, 11.03, 5.34]]}}, "density": {"method": "The volume that VASP's r²SCAN+rVV10 gave after the learned potential's quench.", "known_error": "It was about 4% under the measured density in 32 chalcogenide glasses and films.", "g_per_cm3": 5.55}, "thermal_conductivity": {"method": "Calculated by the harmonic theory of Allen and Feldman, in r²SCAN+rVV10 without spin, by our plane-wave PAW DFT code. That relaxed the cell's atoms again at its volume, to 0.003 eV/Å, and found its force constants by perturbation theory, at 300 eV and Γ. They were interpolated to 4×4×4 wavevectors. The long-ranged forces of the Born charges are left out in this cell, where the filled and empty levels at that k-point, which may be a defect's, lie within 0.5 eV, and the levels there are smeared by 0.05 eV. A mode's diffusivity sums its couplings to the others by the heat flux, and we gave that sum's delta function a Gaussian's standard deviation of 0.34 meV, which is four spacings of the lower half of the modes. The modes have Bose–Einstein statistics, and the structure is frozen at every temperature. Anharmonicity, the long free paths of sound waves, any electrons' heat and a film's interfaces are left out.", "known_error": "It usually reads low, and it failed its check on changes. For about 35 chalcogenide glasses and films at room temperature, it gave a median of about 0.75 of the measured value, and 0.6 to 1.15 for eight in ten. Most bulk selenides read about 0.7, as did Ge₂Sb₂Te₅, the best-measured film, while one laboratory's films and two Te-rich glasses mostly read high. It followed the changes among bulk Ge–Ga–Se glasses, but among like tellurides it did worse than assuming none. Other temperatures are unchecked, and many such glasses soften or crystallise below 600 K.", "at_300_k_w_per_m_k": 0.163, "along_x_y_and_z_at_300_k_w_per_m_k": [0.174, 0.154, 0.161], "by_temperature_w_per_m_k": {"100 K": 0.15, "150 K": 0.158, "200 K": 0.161, "250 K": 0.162, "300 K": 0.163, "400 K": 0.164, "500 K": 0.164, "600 K": 0.164}}, "notes_on_the_results": {"remarks": ["1 of the 6 melts showed Bragg peaks at first, and ended amorphous only when cooled again, faster.", "1 of the 6 melts ended with crystallites or stacked layers, and is left out."]}, "run_times": ["r²SCAN+rVV10 relaxation, perturbation theory and Allen–Feldman sums in our DFT code (99 atoms): 860 s on 16 vCPUs (AMD EPYC)."]}